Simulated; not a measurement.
{"formula": "Sr2Pd3Ge", "space_group": "R-3m", "property": "Bader charges", "method": {"name": "r²SCAN, with Bader's analysis of the density", "program": "our DFT code", "known_error": "In our tests on over 100 crystals, our DFT code's and VASP's mean charges of an element differed by 0.01 e in the median, and by about 0.3 e at most, in perchlorates, where our DFT code's match a calculation with all the electrons."}, "notes": ["A Bader charge is not an oxidation state: in a salt it's usually smaller, and in an alloy it also counts how the atoms share the space.", "Our own script averages the atoms' charges, and gives any maximum of the density on a bond between two like atoms of a non-metal or metalloid to those atoms.", "Electrons between the atoms, as in an electride, count as an atom's unless the density has a maximum there."], "structure": {"cell": {"a": 5.766, "c": 12.725}, "sites": [["Sr", "6c", 0, 0, 0.3727], ["Pd", "9d", 0.5, 0, 0.5], ["Ge", "3a", 0, 0, 0]], "relaxed_in": "r²SCAN", "starting_structure": "a calculated one from the Alexandria database"}, "values": {"mean_charges_e": {"Sr": 1.31, "Pd": -0.73, "Ge": -0.42}, "mean_basin_volumes_Å3": {"Sr": 17.7, "Pd": 22.0, "Ge": 20.6}}, "ground_state": {"method": "r²SCAN", "program": "our DFT code", "energy_above_hull_meV_per_atom": 38, "magnetic_order": "none"}, "run_times": {"this_property": ["Our DFT code, r²SCAN single point with Bader charges (6 atoms, 9×9×9 k-mesh): 17 s on 4 vCPUs (AMD EPYC)."]}}